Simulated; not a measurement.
{"formula": "ZrTi3Bi2", "space_group": "C2/m", "property": "Bader charges", "method": {"name": "r²SCAN, with Bader's analysis of the density", "program": "our DFT code", "known_error": "In our tests on over 100 crystals, our DFT code's and VASP's mean charges of an element differed by 0.01 e in the median, and by about 0.3 e at most, in perchlorates, where our DFT code's match a calculation with all the electrons."}, "notes": ["Sites are numbered by element in the order of the structure's list, and are given only where an element's atoms differ by 0.05 e or more.", "A Bader charge is not an oxidation state: in a salt it's usually smaller, and in an alloy it also counts how the atoms share the space.", "Our own script averages the atoms' charges, and gives any maximum of the density on a bond between two like atoms of a non-metal or metalloid to those atoms.", "Electrons between the atoms, as in an electride, count as an atom's unless the density has a maximum there.", "The values leave out spin–orbit coupling.", "The remaining notes are on the crystal's structure and ground state.", "r²SCAN can give a metal moments that are too large, or that the real one lacks, and can choose the wrong order."], "caution": "The crystal's structure or ground state is in some doubt; see the notes after the results.", "structure": {"cell": {"a": 17.435, "b": 3.792, "c": 10.211, "beta": 122.89}, "sites": [["Zr", "4i", 0.1108, 0, 0.0676], ["Ti", "4i", 0.0432, 0, 0.6767], ["Ti", "4i", 0.3247, 0, 0.0969], ["Ti", "4i", 0.4086, 0, 0.4673], ["Bi", "4i", 0.2308, 0, 0.7478], ["Bi", "4i", 0.4726, 0, 0.8028]], "relaxed_in": "r²SCAN", "starting_structure": "a calculated one from the Alexandria database"}, "values": {"mean_charges_e": {"Zr": 0.99, "Ti": 0.57, "Bi": -1.36}, "charges_of_unlike_sites_e": {"Ti1": 0.57, "Ti2": 0.67, "Ti3": 0.48, "Bi1": -1.42, "Bi2": -1.29}, "mean_basin_volumes_Å3": {"Zr": 18.9, "Ti": 15.8, "Bi": 37.7}}, "ground_state": {"method": "r²SCAN", "program": "our DFT code", "energy_above_hull_meV_per_atom": 103, "magnetic_order": "antiferromagnetic"}, "notes_on_the_results": {"notes": ["The remaining notes are on the crystal's structure and ground state.", "In its magnetic order, a distortion strains the crystal by up to 0.3% and shifts atoms by up to 0.06 Å, which is averaged out in the structure that is given."]}, "run_times": {"this_property": ["Our DFT code, r²SCAN single point with Bader charges (24 atoms, 240 k-points, spin-polarised): 8.9 min on 16 vCPUs (Intel Xeon)."]}}